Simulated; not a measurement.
{"formula": "Ca3Sn4Te8", "space_group": "C2/m", "property": "orbital make-up of the electronic states", "method": {"name": "r²SCAN+rVV10, with Löwdin's projections of the states", "program": "our DFT code", "known_error": "In our tests on 61 crystals, our DFT code and VASP agreed within 0.05 eV on a centre and 1 point on a share nine times in ten, but another choice of orbitals often changes a share by 10 to 60% of itself, and typically moves a centre by 0.1 eV, or by 0.3 for an early metal's d and 0.7 for a metal's p."}, "notes": ["Our DFT code projects the states on free atoms' orbitals, made orthogonal by Löwdin's method, and our own script averages over energy, so counts and shares are approximate.", "A shell's centre is the mean energy of the middle 80% of its filled states, over all its element's atoms, and its marks are the means around their 10% and 90% points. Its count includes its share of the bonds, so a formally empty shell has one too.", "Energies are from the Fermi level, and states are counted down to −17 eV. A shell may have gaps between its marks, so its centre is a mean and needn't be a level. Weight in a distant band can pull a mark far out, and the centre too.", "Densities of states are of both spins, and are converged to about 5%, except beside narrow peaks and in dips. Those at the Fermi level are averaged over about 0.1 eV, so beside a steep edge they take in its tail.", "The rest of the states lies in shells that aren't named, such as most elements' outer s, or in no orbital, as between the atoms. Most metals' empty p shells aren't projected on, so their neighbours' counts and shares take in part of that weight.", "The empty d shell of Ca is projected on for the shares, and not for the counts.", "The d shell of Ca is wide enough to take in part of the neighbours' states, so its weight at the Fermi level can be too high.", "These states are calculated without spin–orbit coupling, which would split Sn 5p and Te 5p."], "values": {"filled_shells": {"Sn 5s": {"electrons_per_atom": 1.8, "centre_eV": -6.23, "lower_mark_eV": -9.7, "upper_mark_eV": -0.8}, "Sn 5p": {"electrons_per_atom": 2.0, "centre_eV": null, "lower_mark_eV": null, "upper_mark_eV": -1.5}, "Te 5s": {"electrons_per_atom": 1.8, "centre_eV": -10.96, "lower_mark_eV": -11.7, "upper_mark_eV": -8.4}, "Te 5p": {"electrons_per_atom": 4.7, "centre_eV": -2.28, "lower_mark_eV": -4.6, "upper_mark_eV": -0.9}}, "states_at_the_fermi_level_per_eV_per_atom": 0.23, "mean_states_per_eV_per_atom_in_ranges_from_the_fermi_level": {"−1.5 to 0 eV": 0.56, "−0.3 to 0 eV": 0.33, "0 to 0.3 eV": 0.33, "0 to 1.5 eV": 0.11}, "shares_at_the_fermi_level_percent": {"Te 5p": 55, "Sn 5s": 26, "Ca 3d": 8, "Sn 5p": 7, "Te 5s": 1, "the rest": 3}, "states_at_the_fermi_level_per_eV_per_atom_of_its_element": {"Ca 3d": 0.088, "Sn 5s": 0.22, "Sn 5p": 0.062, "Te 5s": 0.005, "Te 5p": 0.24}}, "structure": {"cell": {"a": 12.532, "b": 12.56, "c": 8.83, "beta": 134.39}, "sites": [["Ca", "2a", 0, 0, 0], ["Ca", "4e", 0.25, 0.25, 0], ["Sn", "2b", 0, 0.5, 0], ["Sn", "2d", 0, 0.5, 0.5], ["Sn", "4f", 0.25, 0.25, 0.5], ["Te", "4g", 0, 0.2499, 0], ["Te", "4h", 0, 0.2563, 0.5], ["Te", "4i", 0.2549, 0, 0.5005], ["Te", "4i", 0.2598, 0, 0.02]], "relaxed_in": "r²SCAN+rVV10", "starting_structure": "a calculated one from the Alexandria database"}, "ground_state": {"method": "r²SCAN+rVV10", "program": "our DFT code", "energy_above_hull_meV_per_atom": 58, "magnetic_order": "none"}, "notes_on_the_results": {"notes": ["Part of Sn 5p lies far down, among the s bands, which pull its lower mark down to −11.0 eV, and can pull its centre too, which comes out at −3.92 eV, so neither is given as a value.", "Within 1.5 eV of the Fermi level the density of states, per eV and atom and averaged over about 0.1 eV, is highest (1.05) at the lower end of that range. Unaveraged, it is under 0.002, as in a gap or a very light band, from about +0.53 to +1.03 eV."]}, "run_times": {"this_property": ["Our DFT code, r²SCAN+rVV10 single point with density of states, 2 runs (15 atoms, 150 k-points, 891-point k-mesh for the density of states): 3.3 to 4.5 min each on 16 vCPUs (Intel Xeon).", "Of these, the runs added for the analysis of the shells (methods run: r²SCAN+rVV10) used 53 vCPU-minutes.", "Of these, the runs added for the analysis of the Fermi level (methods run: r²SCAN+rVV10) used 72 vCPU-minutes.", "A calculation may also rest on runs that weren't added for it."]}}